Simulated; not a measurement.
{"conductor": "WC (WC type)", "boundary": "(41-51) twin boundary", "disorientation_deg": 31, "series": ["The resistance of grain boundaries in WC (WC type): twins by 180° about the boundary's normal", "The resistance of the (41-51) twin boundary in WC type conductors"], "method": "Landauer transmission at zero bias between two semi-infinite perfect crystals, from plane-wave PAW DFT in our DFT code, in r²SCAN, PBEsol, LAK (the meta-GGA of Lebeda, Aschebrock and Kümmel) and PBEsol+SOC (with spin–orbit coupling), all on one structure. The junction's potential comes from a slab of 254 atoms, with about 25 Å or more of each crystal, k-points that span 57 Å or more, Fermi–Dirac occupations at 300 K and no search for lower electronic states. Each crystal's potential comes from a bulk run of its own. The plane waves fade out smoothly around 390 eV in r²SCAN, 390 eV in PBEsol, 570 eV in LAK and 390 eV in PBEsol+SOC. The conductance per area, G, is averaged over the electrons' energies at 300 K, with the atoms at rest, and is summed over 1,463 inequivalent k-points in r²SCAN, which the program refined. With G₁ and G₂ the perfect crystals' ballistic conductances, the specific resistance is 1/G − (1/G₁ + 1/G₂)/2, a formula that takes the arriving electrons' directions to be randomised. 1 fΩ m² is 10⁻¹⁵ Ω m². In r²SCAN, PBEsol, LAK and PBEsol+SOC we left out the program's second self-consistent run, at 300 K and on refined k-points.", "structure_found_by": "The clean boundary is flat, ordered and at 0 K. 1,450 trials on interatomic potentials, ranked by the learned potential PET-MAD, proposed its forms, at the crystal's own composition. r²SCAN relaxed the best in a periodic bicrystal, whose boundaries are about 13 Å apart, and this is the lowest that ended soundly, or the simplest that ties with it. It was then set between two perfect crystals at r²SCAN's lattice, which were held at the offset of that bicrystal's grains, and r²SCAN relaxed the 19 Å between them again, in a slab with about 7 Å or more of each.", "tests": "On 15 ordered grain boundaries in 11 conductors, 25 Å of each crystal in the slab changed the resistance by at most 0.5%. Relaxing a region about 10 Å thicker around each of those boundaries changed its resistance by at most 2%. As a second code, SIESTA with TBtrans repeated 200 of our smaller ordered boundaries in PBEsol, on the same structures and by the same formula. Of those, 95 had a guest, and 183 were drawn at random. It gave no result on 2 more. Our DFT code's whole resistance differed from SIESTA's by a median 1.3%, and by at most 20%.", "lab_check": "We found no usable measurement of the resistance of a boundary or fault in such a compound. On elemental metals' clean boundaries this method missed its lab check, as in earlier studies, since real polycrystals resisted up to several times as much.", "results": {"r²SCAN": {"specific_resistance_fOhm_m2": 15.0, "conductance_per_fOhm_m2": 0.05356, "perfect_crystal's_ballistic_conductance_per_fOhm_m2": 0.271, "percent_of_channels_reflected": 80.2, "program's_estimate_of_the_k_sum's_error_in_the_conductance_percent": 0.9}, "PBEsol": {"specific_resistance_fOhm_m2": 12.7, "conductance_per_fOhm_m2": 0.06235, "perfect_crystal's_ballistic_conductance_per_fOhm_m2": 0.302, "percent_of_channels_reflected": 79.4, "program's_estimate_of_the_k_sum's_error_in_the_conductance_percent": 0.8}, "LAK": {"specific_resistance_fOhm_m2": 17.4, "conductance_per_fOhm_m2": 0.04482, "perfect_crystal's_ballistic_conductance_per_fOhm_m2": 0.204, "percent_of_channels_reflected": 78.0, "program's_estimate_of_the_k_sum's_error_in_the_conductance_percent": 0.8}, "PBEsol+SOC": {"specific_resistance_fOhm_m2": 13.4, "conductance_per_fOhm_m2": 0.05852, "perfect_crystal's_ballistic_conductance_per_fOhm_m2": 0.274, "percent_of_channels_reflected": 78.6, "program's_estimate_of_the_k_sum's_error_in_the_conductance_percent": 0.8}}, "range_across_methods_as_percent_of_their_mean": 31.9, "resistivity_that_one_such_boundary_across_a_line_every_10_nm_would_add_uOhm_cm": {"r²SCAN": 150, "PBEsol": 127, "LAK": 174, "PBEsol+SOC": 134}, "copper_calculated_likewise": {"boundary": "Σ5 (210)[001] symmetric tilt boundary", "specific_resistance_fOhm_m2": {"r²SCAN": 0.142, "PBEsol": 0.14, "LAK": 0.146}, "this_boundary's_over_that": {"r²SCAN": 110, "PBEsol": 91, "LAK": 120}}, "the_boundary": {"about": "In r²SCAN, for the clean boundary in the periodic bicrystal. A bond joins unlike atoms within 2.75 Å. An atom is disturbed if its neighbours lie, as a root mean square, over a tenth of the shortest bond from their places in either grain.", "lattice_constants_A": [2.913, 2.913, 2.836], "energy_J_m2": 3.892, "excess_volume_A3_per_A2": 0.31, "repeat's_area_A2": 38.6, "the_boundary's_plane_is": "no mirror or glide plane", "disturbed_atoms_per_nm2": 51.9, "net_bonds_missing_per_nm2": 18.2, "shortest_distances_A": {"bicrystal": {"C–C": 1.46, "C–W": 2.07, "W–W": 2.62}, "bulk": {"C–C": 2.84, "C–W": 2.2, "W–W": 2.84}}}, "its_electrons": {"method": "r²SCAN", "percent_reflected_at_0.15_eV_below_the_Fermi_level_at_it_and_0.15_eV_above": [75, 80, 83], "least_and_most_Bader_charge_e": {"between_the_crystals": {"W": [0.74, 1.66], "C": [-1.54, -0.8]}, "in_the_lower_crystal": {"W": 1.49, "C": -1.49}}}, "structure": {"repeat_in_the_plane_A": [[4.0651, 0.0, 0.0], [1.2611, 9.4847, 0.0]], "lower_crystal": {"fills_the_heights_below_A": 3.381, "vectors_A": [[4.0651, 0.0, 0.0], [1.2611, 9.4847, 0.0], [2.0869, 1.9586, 0.5404]], "atoms_A": [["W", 1.173, 4.377, 5.137], ["C", 1.227, 6.112, 6.488]]}, "atoms_between_A": [["W", 4.302, 7.986, 3.515], ["C", 4.248, 5.804, 3.785], ["W", 1.063, 0.46, 4.057], ["C", 2.269, 7.763, 4.325], ["W", 3.151, 2.419, 4.598], ["C", 3.095, 0.236, 4.868], ["W", 1.172, 4.377, 5.134], ["C", 1.119, 2.195, 5.408], ["W", 3.258, 6.336, 5.675], ["C", 3.205, 4.155, 5.942], ["W", 1.28, 8.293, 6.218], ["C", 1.223, 6.114, 6.483], ["W", 2.108, 0.769, 6.759], ["C", 3.313, 8.072, 7.025], ["W", 4.196, 2.73, 7.298], ["C", 0.073, 0.543, 7.568], ["W", 2.215, 4.686, 7.83], ["C", 2.163, 2.51, 8.11], ["W", 4.303, 6.646, 8.376], ["C", 4.249, 4.46, 8.636], ["W", 2.321, 8.591, 8.915], ["C", 2.256, 6.428, 9.188], ["W", 3.148, 1.075, 9.449], ["C", 4.343, 8.366, 9.74], ["W", 1.181, 3.058, 10.013], ["C", 1.135, 0.838, 10.252], ["W", 3.249, 4.976, 10.498], ["C", 3.259, 2.873, 10.824], ["W", 1.29, 6.902, 11.075], ["C", 1.165, 4.782, 11.258], ["W", 3.39, 8.876, 11.623], ["C", 3.369, 6.682, 11.914], ["W", 4.15, 1.278, 12.033], ["C", 1.364, 8.642, 12.278], ["W", 4.187, 3.824, 12.912], ["C", 3.596, 5.97, 13.169], ["W", 2.07, 1.833, 13.654], ["C", 2.123, 3.898, 13.817], ["W", 5.272, 9.304, 14.229], ["C", 4.093, 1.999, 14.339], ["W", 3.189, 7.369, 14.644], ["C", 1.999, 0.079, 14.958], ["W", 1.124, 5.4, 15.109], ["C", 1.156, 7.534, 15.447], ["W", 3.115, 3.465, 15.693], ["C", 3.154, 5.634, 15.958], ["W", 1.022, 1.499, 16.277], ["C", 1.084, 3.707, 16.502], ["W", 4.252, 9.015, 16.838], ["C", 3.055, 1.73, 17.073], ["W", 2.173, 7.055, 17.337], ["C", 2.223, 9.242, 17.627], ["W", 4.156, 5.108, 17.866], ["C", 4.208, 7.285, 18.155], ["W", 2.069, 3.155, 18.413], ["C", 2.124, 5.332, 18.681], ["W", 4.043, 1.193, 18.967], ["C", 4.099, 3.379, 19.223], ["W", 3.215, 8.714, 19.51], ["C", 2.01, 1.418, 19.771], ["W", 1.131, 6.756, 20.042], ["C", 1.184, 8.939, 20.315], ["W", 3.112, 4.8, 20.578], ["C", 3.164, 6.98, 20.852], ["W", 1.024, 2.843, 21.121], ["C", 1.078, 5.023, 21.391], ["W", 3.001, 0.883, 21.663], ["C", 3.055, 3.066, 21.931]], "upper_crystal": {"fills_the_heights_above_A": 22.067, "vectors_A": [[-4.0651, 0.0, 0.0], [-1.2611, -9.4847, 0.0], [-2.0869, -1.9586, 0.5404]], "atoms_A": [["W", 4.154, 5.108, 17.879], ["C", 4.099, 3.373, 19.23]]}}, "run_times": ["r²SCAN relaxation between two leads, in our DFT code (120 atoms): 165 s on 32 vCPUs (AMD EPYC).", "r²SCAN transmission in our DFT code (254 atoms): 435 s on one H100.", "PBEsol transmission in our DFT code (254 atoms): 410 s on one H100.", "LAK transmission in our DFT code (254 atoms): 453 s on one H100.", "transmission in our DFT code, with no result as it ran out of memory: 176 s on one H100.", "PBEsol+SOC transmission in our DFT code, in which at least one calculation stopped for want of memory: 349 s on 32 vCPUs (AMD EPYC).", "PBEsol+SOC transmission in our DFT code (254 atoms): 3,501 s on one H100."]}